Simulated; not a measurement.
{"formula": "Ba2CuHgO4", "space_group": "P4/mmm", "property": "band gap", "method": {"name": "HSE06, without phonons or spin–orbit coupling, but for the values that name the coupling", "program": "dft", "known_error": "In our tests on nine magnetic oxides of copper, HSE06's gap was always wider than the measured one, by 1.4 eV on average."}, "notes": ["Whether the gap is direct is judged in the zone of the magnetic cell, which is twice as large as the crystal's primitive cell and folds its bands.", "That is with the moments along c, and is only an estimate, since a magnet's band edges may be other states in the two methods.", "The remaining notes are on the crystal's structure and ground state.", "r²SCAN can choose the wrong magnetic order, or give one to a crystal that really has none."], "structure": {"cell": {"a": 3.888, "c": 9.632}, "sites": [["Ba", "2g", 0, 0, 0.196], ["Cu", "1c", 0.5, 0.5, 0], ["Hg", "1d", 0.5, 0.5, 0.5], ["O", "2f", 0, 0.5, 0], ["O", "2h", 0.5, 0.5, 0.2948]], "relaxed_in": "r²SCAN", "starting_structure": "a calculated one from the Materials Project"}, "values": {"band_gap_eV": 1.62, "gap_type": "indirect", "least_direct_gap_eV": 2.51, "band_gap_with_spin_orbit_eV": 1.61, "sizes_of_the_largest_moments_within_atomic_spheres_μB": {"Cu": 0.66}}, "ground_state": {"method": "r²SCAN", "program": "dft", "energy_above_hull_meV_per_atom": 0, "band_gap_eV": 0.36, "band_gap_with_spin_orbit_eV": 0.34, "magnetic_order": "antiferromagnetic"}, "notes_on_the_results": {"notes": ["The gap with spin–orbit coupling is HSE06's, less the 0.01 eV that the coupling takes from the gap in r²SCAN on this structure."]}, "run_times": {"this_property": ["HSE06 single point with band energies (16 atoms, 32 k-points, bands at 4 k-points, spin-polarised): 50 s on 16 vCPUs (AMD EPYC)."]}}